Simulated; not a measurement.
{"formula": "CoSbS", "space_group": "Pca2_1", "property": "orbital make-up of the electronic states", "method": {"name": "r²SCAN, with Löwdin's projections of the states", "program": "our DFT code", "known_error": "In our tests on 61 crystals, our DFT code and VASP agreed within 0.05 eV on a centre and 1 point on a share nine times in ten, but another choice of orbitals often changes a share by 10 to 60% of itself, and typically moves a centre by 0.1 eV, or by 0.3 for an early metal's d and 0.7 for a metal's p."}, "notes": ["Our DFT code projects the states on free atoms' orbitals, made orthogonal by Löwdin's method, and our own script averages over energy, so counts and shares are approximate.", "A shell's centre is the mean energy of the middle 80% of its filled states, over all its element's atoms, and its marks are the means around their 10% and 90% points. Its count includes its share of the bonds, so a formally empty shell has one too.", "Energies are from the valence-band top, and states are counted down to −12 eV, or −17 for Sb 5s, Sb 5p and S 3p. A shell may have gaps between its marks, so its centre is a mean and needn't be a level. Weight in a distant band can pull a mark far out, and the centre too.", "The shares of the highest filled and the lowest empty state are means over any states that are degenerate with them. Those within 0.3 eV can differ, since a flatter band nearby can outweigh that state.", "The rest of the states lies in shells that aren't named, such as most elements' outer s, or in no orbital, as between the atoms. Most metals' empty p shells aren't projected on, so their neighbours' counts and shares take in part of that weight.", "These states are calculated without spin–orbit coupling, which would split Sb 5p."], "caution": "The crystal's structure or ground state is in some doubt; see the notes after the results.", "values": {"filled_shells": {"Co 3d": {"electrons_per_atom": 7.9, "centre_eV": -1.39, "lower_mark_eV": -3.6, "upper_mark_eV": -0.6}, "Sb 5s": {"electrons_per_atom": 1.7, "centre_eV": -9.07, "lower_mark_eV": -12.2, "upper_mark_eV": -4.0}, "Sb 5p": {"electrons_per_atom": 3.1, "centre_eV": -3.47, "lower_mark_eV": null, "upper_mark_eV": -0.8}, "S 3p": {"electrons_per_atom": 4.5, "centre_eV": -4.08, "lower_mark_eV": -6.8, "upper_mark_eV": -1.3}}, "shares_within_0.3_eV_of_the_valence_band_top_percent": {"Co 3d": 46, "Sb 5p": 25, "S 3p": 23, "Sb 5s": 1, "the rest": 6}, "shares_within_0.3_eV_of_the_conduction_band_bottom_percent": {"Co 3d": 66, "S 3p": 12, "Sb 5p": 11, "Sb 5s": 6, "the rest": 6}, "shares_of_the_highest_filled_state_percent": {"Co 3d": 33, "Sb 5p": 32, "S 3p": 29, "Sb 5s": 1, "the rest": 6}, "shares_of_the_lowest_empty_state_percent": {"Co 3d": 74, "S 3p": 10, "Sb 5s": 6, "Sb 5p": 5, "the rest": 5}}, "structure": {"cell": {"a": 5.845, "b": 5.831, "c": 5.847}, "sites": [["Co", "4a", 0.0148, 0.2261, 0], ["Sb", "4a", 0.1222, 0.6323, 0.1186], ["S", "4a", 0.1236, 0.1214, 0.3722]], "relaxed_in": "r²SCAN", "starting_structure": "a calculated one from the Alexandria database"}, "ground_state": {"method": "r²SCAN", "program": "our DFT code", "energy_above_hull_meV_per_atom": 29, "magnetic_order": "none"}, "notes_on_the_results": {"notes": ["Part of Sb 5p lies far down, among the s bands, which pull its lower mark down to −8.8 eV, so that isn't given as a value.", "The remaining notes are on the crystal's structure and ground state.", "The crystal lies 29 meV per atom above another structure of this formula, a measured one (COD 9004094) in space group Pbca.", "Without spin–orbit coupling, a narrow gap in r²SCAN of a compound of Sb, Te, Hg or Tl can be too wide as well as too narrow."]}, "run_times": {"this_property": ["Our DFT code, r²SCAN single point with density of states (12 atoms, 5×5×5 k-mesh, 10×10×10 k-mesh for the density of states): 49 s on 16 vCPUs (AMD EPYC)."]}}